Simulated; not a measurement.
{"formula": "Cs3Ru2OCl10", "space_group": "I4/mmm", "property": "magnetic ordering temperature, exchange couplings and magnons", "method": {"name": "r²SCAN linear response, with a classical Monte Carlo", "program": "The DFT code and UppASD 6.0.2"}, "notes": ["These values belong to the calculated collinear order, which may well not be the real one, and another order would have others.", "The spins are turned slightly, with all the electrons free to relax, and the energy is mapped on E = −Σ J e·e over pairs of unit vectors, so a positive J favours parallel spins.", "The model leaves out anisotropy, which can hold a collinear order against a small gain.", "The Curie–Weiss temperature is much rougher than an ordering temperature, and can have the wrong sign where couplings compete.", "A coupling's neighbours are the number of such pairs that an atom of its first site has, on average.", "The remaining notes are on the crystal's structure and ground state.", "Without a U, r²SCAN+rVV10 can turn an insulating oxide or halide with moments into a metal.", "r²SCAN+rVV10 can give a metal moments that are too large, or that the real one lacks, and can choose the wrong order."], "caution": "Some of these results are doubtful; see the notes after them.", "values": {"neel_temperature_K": 38, "mean_field_temperature_K": 889, "curie_weiss_temperature_K": -770, "model_keeps_the_order": false, "magnon_bandwidth_meV": null, "mean_spins_with_what_they_induce_μB": {"Ru": 1.84}, "chief_couplings": [{"pair": "Ru–Ru", "distance_Å": 3.62, "neighbours": 1, "spins": "opposed", "J_meV": -221.9}, {"pair": "Ru–Ru", "distance_Å": 7.19, "neighbours": 4, "spins": "opposed", "J_meV": 0.38}, {"pair": "Ru–Ru", "distance_Å": 7.33, "neighbours": 4, "spins": "parallel", "J_meV": 3.5}, {"pair": "Ru–Ru", "distance_Å": 8.18, "neighbours": 4, "spins": "opposed", "J_meV": 1.6}]}, "structure": {"cell": {"a": 7.335, "c": 17.205}, "sites": [["Cs", "2a", 0, 0, 0], ["Cs", "4d", 0, 0.5, 0.25], ["Ru", "4e", 0, 0, 0.3948], ["O", "2b", 0, 0, 0.5], ["Cl", "4e", 0, 0, 0.2581], ["Cl", "16m", 0.2256, 0.2256, 0.3893]], "relaxed_in": "r²SCAN+rVV10", "starting_structure": "a calculated one, made by putting other elements into a structure from the Materials Project or the Crystallography Open Database and relaxing it with the learned potential PET-OMat"}, "ground_state": {"method": "r²SCAN+rVV10", "program": "dft", "energy_above_hull_meV_per_atom": 17, "magnetic_order": "antiferromagnetic"}, "notes_on_the_results": {"notes": ["An oxide or a halide without a gap is often a false metal, whose couplings can be far from the real crystal's.", "In this calculation it is a metal.", "All of one atom's couplings add up to: Ru +229 meV. In such a sum each counts as positive where it favours this order. The model fades them out between 12 and 24 Å, and each sum is of the faded ones, though the chief couplings are given whole. In the model, parallel spins lie 214 meV per spin above this order, with the structure held.", "Cooled in UppASD, the model ends in another collinear order, 0.33 meV per spin below this order. That gain is 0.3% of the cooled state's energy. In that state the Ru–Ru pairs at 7.19 Å that are opposed in this order have a mean cosine of +1.00, and the Ru–Ru pairs at 10.05 Å that are parallel in this order have a mean cosine of −1.00.", "In a classical Monte Carlo (UppASD) the cooled state orders at 38 K, against 889 K in mean field. That state isn't the collinear order that was calculated, but is nearly level with it and has no net moment either, so its temperatures are taken for the crystal's.", "The response is on a k-mesh of 243 points, with a smearing of 0.1 eV.", "A metal's distant couplings converge slowly. In our test on 142 metals of up to 16 atoms, by the force theorem, a k-mesh 1.5 times as fine, with the couplings faded out by 36 Å, changed the mean-field temperature by a median 1%. It changed those stiffnesses and magnon speeds that we would give as values by a median 3%, and one in ten by over 14%, and it reversed the order's stability against small turns in 9 of the metals.", "The remaining notes are on the crystal's structure and ground state.", "The Ru ions lie on a symmetry axis and, by a rough count from the net moment, may have their d level partly filled. Uniform strains that split it led to no clearly lower state, but no run started from a Jahn–Teller distortion that alternates from ion to ion. So r²SCAN+rVV10 could have missed a gap that needs such a distortion, or an order of the orbitals or charges.", "The ground state's Fermi level lies about 0.2 eV above a gap of about 0.7 eV, with 1 electron between them for every 16 atoms, and about 0.1 eV below a gap of about 0.6 eV, with 1 hole between them for every 16 atoms.", "The ground state leaves out spin–orbit coupling, which is strong on Ru, and can change or remove the moments, and with them the order and any gap."]}, "run_times": {"this_property": ["r²SCAN single point (16 atoms, 32 k-points, spin-polarised, light settings): 33 s on 4 vCPUs (Intel Xeon).", "r²SCAN single point with exchange couplings (16 atoms, 243 k-points, spin-polarised): 6.3 min on 16 vCPUs (Intel Xeon).", "UppASD, classical Heisenberg Monte Carlo temperature scan with the model's ground state (2 spins and 269 couplings per cell, supercells of some thousands of spins): 3.8 min on 2 vCPUs (AMD EPYC).", "Together these used 1.8 vCPU-hours."]}}